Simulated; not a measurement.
{"formula": "Na2Ag2NpS4", "space_group": "C2/m", "property": "magnetic ground state among collinear orders", "method": {"name": "r²SCAN", "program": "dft", "known_error": "On compounds of Ce, Yb and the actinides in our tests, it told rightly whether a magnet has a net moment or is an antiferromagnet in 29 of 41, and gave moments to 30 of 43 that have no magnetic order."}, "notes": ["The moments are spins alone, and a site's is that within a sphere whose radius is about 0.4 of its atom's shortest bond.", "A label such as S1 counts that element's sites, in the structure's order.", "The values with spin–orbit coupling rest on a further run, with no atom moved and the spins started along c. All the others leave it out. A small change in an actinide's spin doesn't show that the coupling matters little.", "A partly filled 5f shell has several states in r²SCAN, and a calculation can end in one that is up to 0.1 eV per atom above the lowest, with another gap and another ranking of the magnetic orders.", "The moments on neptunium are the spins alone, without the orbital moment, which opposes the spin and is usually as large or larger. The real moments on neptunium, and their order, may be quite different, or they may vanish.", "The fillings of the 5f orbitals in these states weren't compared, so some of the difference between them may not be a coupling of the spins.", "r²SCAN puts the filled 5f levels of neptunium too high and the empty ones too low, so the real gap may be much wider than r²SCAN's."], "caution": "Some of these results are doubtful; see the notes after them.", "values": {"magnetic_order": "antiferromagnetic", "kind_of_order_is_decided_in_this_method": true, "net_moment_μB_per_formula_unit": 0.0, "site_moments_μB": {"Np": [2.96, -2.96], "S1": [0.04, -0.04]}, "with_spin_orbit": {"sizes_of_spin_moments_μB": {"Np": 2.8}}, "without_it_on_the_same_k_points": {"sizes_of_spin_moments_μB": {"Np": 2.96}}, "list_of_orders": [{"order": "the ground state's order (spins opposed in all of the Np–Np pairs at 4.02 Å, all at 7.56 Å and half at 7.73 Å)", "energy_meV_per_magnetic_atom": -84}, {"order": "spins opposed in all of the Np–Np pairs at 4.02 Å, none at 7.56 Å and half at 7.73 Å", "energy_meV_per_magnetic_atom": -84}, {"order": "parallel spins", "energy_meV_per_magnetic_atom": 0}, {"order": "spins opposed in none of the Np–Np pairs at 4.02 Å, all at 7.56 Å and none at 7.73 Å", "energy_meV_per_magnetic_atom": 0.5}]}, "structure": {"cell": {"a": 14.999, "b": 4.021, "c": 7.585, "beta": 118.79}, "sites": [["Na", "4i", 0.1529, 0, 0.5466], ["Ag", "4i", 0.3257, 0, 0.0463], ["Np", "2a", 0, 0, 0], ["S", "4i", 0.2068, 0, 0.2083], ["S", "4i", 0.4863, 0, 0.7415]], "relaxed_in": "r²SCAN", "starting_structure": "a calculated one from the Alexandria database"}, "ground_state": {"method": "r²SCAN", "program": "dft", "energy_above_hull_meV_per_atom": 41}, "notes_on_the_results": {"notes": ["By their coarse meshes of k-points, the list's energies can be several meV off.", "Spins are opposed in all of the Np–Np pairs at 4.02 Å. The spins form alternating (1 1 −1) layers, 3.6 Å apart.", "This is the lowest state found from seven collinear starts. The list's distances and energies, per Np, are from rougher runs with fewer k-points, on the structure relaxed from parallel spins. With the two compared states relaxed and with the full k-points, this state lies 89 meV per Np below parallel spins. The list leaves out further states, from +1.1 up."]}}